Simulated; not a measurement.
{"formula": "LaSi", "space_group": "Cmcm", "property": "surface energy and work function", "of": {"face": "(0 2 1)", "termination": "La, with Si at 0.47 Å beneath it as cut"}, "method": {"name": "r²SCAN on a slab", "program": "dft", "known_error": "In our r²SCAN tests on four faces of Fe and Ni, work functions were 0.25 to 1.0 eV too low, and Fe's mean surface energy matched measurement; other magnets' are untested."}, "notes": ["The slab was started in the crystal's magnetic order, and no other was tried at the face.", "The surface stress is rough: in our test on one face of a metal, it went from 0.8 to 1.9 N/m with the mesh and the thickness.", "The cut breaks 13.8 La–Si (3.15 to 3.24 Å), 11.5 La–La (3.60 to 3.79 Å) and 2.3 Si–Si (2.60 Å) bonds per nm², for the two new faces together.", "The slab is bare and stoichiometric. A learned potential (PET-OMat) chose its cut and starting positions, from which r²SCAN relaxed it. A reconstruction may have been missed, and no other thickness was tried."], "caution": "The crystal's structure or ground state is in some doubt; see the notes after the results.", "structure": {"cell": {"a": 4.609, "b": 13.468, "c": 6.65}, "sites": [["La", "4c", 0, 0.0517, 0.25], ["La", "4c", 0, 0.7754, 0.25], ["Si", "8f", 0, 0.4089, 0.0639]], "relaxed_in": "r²SCAN", "starting_structure": "a calculated one from the Materials Project", "slab": {"atoms": 24, "thickness_A": 14.2, "surface_cell": {"a": 4.61, "b": 9.74, "gamma": 103.7}}}, "values": {"surface_energy_J_per_m2": 0.79, "work_function_eV": 2.19, "tensile_surface_stress_averaged_over_directions_N_per_m": 1.8, "outer_atoms_move_out_from_slab_middle_A": {"La": -0.01}}, "ground_state": {"method": "r²SCAN", "program": "dft", "energy_above_hull_meV_per_atom": 0, "magnetic_order": "ferromagnetic", "kind_of_order_is_decided_in_this_method": false}, "notes_on_the_results": {"notes": ["The remaining notes are on the crystal's structure and ground state.", "The magnetic order is undecided, since a rougher run with opposed spins, which are slight within the atomic spheres, ended near or below parallel spins and wasn't followed up. DFT often gives a metal weak moments that the real one lacks, so this one's may not be real."]}, "run_times": {"this_property": ["The learned potential PET-OMat, first guess at the structure, which DFT may not use (8 atoms): 8 s on 4 vCPUs (Intel Xeon).", "The learned potential PET-OMat, screening and relaxations of candidate slabs, 3 runs (at most 96 atoms): from 30 s (1 face) to 89 s (13 faces) on 16 vCPUs, summing to 2.5 min.", "r²SCAN relaxation in a fixed cell, 3 runs (spin-polarised, cell with vacuum): from 78 s (16 atoms, 48 k-points, 5 steps) to 5.2 min (24 atoms, 32 k-points, 7 steps) on 16 vCPUs (AMD EPYC), summing to 8.9 min.", "r²SCAN single point, 6 runs (spin-polarised): from 67 s (16 atoms, 108 k-points, cell with vacuum) to 4.4 min (24 atoms, 72 k-points, cell with vacuum) on 16 vCPUs (AMD EPYC), summing to 15 min.", "Together these used 7.0 vCPU-hours.", "These runs were for 3 cuts of its faces together."]}}